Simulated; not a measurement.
{"formula": "Mg6GeO8", "space_group": "Fm-3m", "property": "point defect", "of": {"defect": "Al on Ge's site"}, "method": {"name": "HSE06 supercell at one k-point, with the atoms held where r²SCAN left them after a search in PBEsol, and corrected for its size", "program": "VASP 6.6.1, with our DFT code for the band gap and the permittivities, and pydefect 0.10.1 for the correction", "known_error": "Only two deep acceptors' levels were checked, which were 0.06 and 0.13 eV deeper than measured; it binds localised holes less deeply than our study in r²SCAN, by up to 2 eV in the widest gaps."}, "notes": ["Charges from +1 to −1 were calculated, in a supercell of 90 atoms whose images lie 10.3 Å apart. There, at one mean-value k-point, away from Γ, VASP relaxed eight defect structures with PBEsol, and then, with r²SCAN, the best at each charge that the defect held. A relaxation stops, often at its first step in the second functional, once it is predicted to gain under 4 meV more in the first or 8 meV in the second, and that gain is counted. One that runs out of steps may have up to 50 meV left. The size correction (after Kumagai and Oba) uses a static permittivity of 8.7.", "Only the nearest neighbours are listed, so longer bonds may be left out.", "The remaining notes are on the crystal's structure and ground state.", "The gap in r²SCAN is typically 20 to 30% too narrow, by our tests."], "caution": "Some of these results are doubtful; see the notes after them.", "values": {"host_band_gap_eV": 6.18, "stable_charges": [0, -1], "further_charges_may_be_stable": true, "transition_levels": [{"charges": "0/-1", "above_valence_band_eV": 1.02, "below_conduction_band_eV": 5.16}]}, "structure": {"cell": {"a": 8.386}, "sites": [["Mg", "24d", 0, 0.25, 0.25], ["Ge", "4a", 0, 0, 0], ["O", "8c", 0.25, 0.25, 0.25], ["O", "24e", 0.2274, 0, 0]], "relaxed_in": "r²SCAN", "starting_structure": "a calculated one from the Alexandria database"}, "ground_state": {"method": "r²SCAN", "program": "our DFT code", "energy_above_hull_meV_per_atom": 11, "magnetic_order": "none"}, "notes_on_the_results": {"notes": ["VASP then ran HSE06 on two of the defect's structures and on the perfect cell, with the atoms held. Those are the states that were stable in r²SCAN or might become so, and the hybrid hasn't tested any other charge. The valence-band top is the perfect cell's highest level, moved by r²SCAN's step from its k-point to the true top, and the gap of 6.2 eV is HSE06's by our DFT code.", "As the Fermi level rises through the gap, the defect's charge goes from 0 to −1. (0/−1) lies 1.02 eV above the valence-band top and 5.16 eV below the conduction-band bottom. No positive state was found to be stable in the gap (but no starting structure put a second hole into the first one's distortion).", "Counting from the valence-band top, the study from r²SCAN's energies, in the same gap, has (0/−1) at 1.84 eV. That study's energy at a charge of 0 isn't plain r²SCAN's, whose self-interaction tends to spread a carrier. The trapped hole's energy is taken from its orbital, as calculated in the same structure without that carrier.", "At a charge of −1, it has 6 O at 1.92 Å, where Ge had 6 O at 1.91 Å. At a charge of 0, with one unpaired electron and 74% of the atoms' spin on one O, it has 5 O at 1.81 to 1.88 Å, where Ge had 6 O at 1.91 Å (of which 1 O is now 2.30 Å away).", "With self-interaction taken out, the study in r²SCAN traps a hole 1.84 eV from the valence-band top, at a charge of 0. Methods can differ by half an eV or more on such a carrier, even on one structure.", "HSE06 often makes so wide a gap too narrow, by a few tenths of an eV or, in the widest, by over 2 eV, so levels may lie further from one edge or both than is given, and one just inside the true gap may be missed."]}, "run_times": {"this_property": ["Our DFT code, r²SCAN single point (15 atoms, 4×4×4 k-mesh): 4 s on 4 vCPUs (AMD EPYC).", "Our DFT code, HSE06 single point with band energies (15 atoms, 4×4×4 k-mesh, bands at 1 k-point): 19 s on 16 vCPUs (AMD EPYC).", "Our DFT code, r²SCAN single point with band energies (15 atoms, 5×5×5 k-mesh, bands at 4 k-points): 4 s on 4 vCPUs (AMD EPYC).", "Our DFT code, r²SCAN DFPT Γ-point phonons, permittivity and Born charges with their ground state (15 atoms, 4×4×4 k-mesh, further k-points of its own for the field's response): 16 s on 16 vCPUs (AMD EPYC).", "pydefect, finite-size charge corrections, 15 runs: 2 to 4 s each on 4 vCPUs (AMD EPYC), summing to 41 s.", "Its runs, timed or not, include those on the perfect crystal, and the semilocal search for the defect's structures."]}}